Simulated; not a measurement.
{"formula": "TiV2MoO6", "space_group": "R3", "property": "relaxed structure and formation energy", "method": {"name": "r²SCAN+U (U = 1.4 eV on Ti, 1 eV on V and 2.7 eV on Mo)", "program": "our DFT code", "known_error": "On oxides and halides with a U in our tests, it missed measured formation enthalpies by 0.03 eV per atom and volumes by 1% on average. Its competing phases and elements may have used one too. Put on one zero, their energies agreed within 0.13 meV per atom in nine of ten, but about one magnetic run in fifty ended in another state."}, "notes": ["A learned potential took the relaxation's first steps, and DFT finished it. No distortion of lower symmetry was looked for, except any that an order of spins or orbitals brings, so the crystal may be unstable against one.", "The hull is built from a list of measured and predicted phases of these elements, in the same method. Most of those were relaxed by a learned potential and then loosely by DFT, which in a few left the potential's cell as it was.", "The energies of the metals with a U, and of O₂, F₂ and Cl₂, each have a shift that is fitted to measured formation enthalpies.", "A label such as V1 counts that element's sites, in the structure's order.", "The formation energy is relative to Ti's fitted energy, V's fitted energy, Mo's fitted energy and O₂'s fitted energy.", "Our list of phases has no other structure of this formula, so none was compared.", "In r²SCAN+U, our DFT code puts Mo₂O₃, of which our lists have no measured sample, 0.2 eV per Mo below a mixture of Mo and MoO₂, with the metal at its fitted energy. VASP, whose U acts on other orbitals, puts it 0.1 eV above. So the energy of a reaction in which trivalent Mo changes its valence is unsure by a few tenths of an eV per Mo, which can bear on the energy above the hull. The U also works against Mo–Mo bonds, and removes the pairs of MoO₂'s measured structure.", "Its gap is called direct or indirect in the zone of the magnetic cell, which is twice as large as the crystal's primitive cell and folds its bands.", "The gap in r²SCAN+U may be too narrow, but a U on Mo or W can also open a gap in a crystal that is really a metal.", "r²SCAN+U can choose the wrong magnetic order, or give one to a crystal that really has none."], "caution": "Some of these results are doubtful; see the notes after them.", "structure": {"cell": {"a": 5.093, "c": 14.347}, "sites": [["Ti", "3a", 0, 0, 0], ["V", "3a", 0, 0, 0.1951], ["V", "3a", 0, 0, 0.6988], ["Mo", "3a", 0, 0, 0.5029], ["O", "9b", -0.0076, 0.6917, 0.095], ["O", "9b", 0.0157, 0.3219, 0.6038]], "relaxed_in": "r²SCAN+U (U = 1.4 eV on Ti, 1 eV on V and 2.7 eV on Mo)", "before_relaxation": {"source": "a calculated one from the Alexandria database", "space_group": "R3", "cell": {"a": 5.215, "c": 14.284}, "sites": [["Ti", "3a", 0, 0, 0], ["V", "3a", 0, 0, 0.1982], ["V", "3a", 0, 0, 0.699], ["Mo", "3a", 0, 0, 0.5066], ["O", "9b", 0.0038, 0.7097, 0.1007], ["O", "9b", 0.01, 0.3337, 0.6032]]}}, "values": {"formation_energy_eV_per_atom": -2.558, "energy_above_hull_meV_per_atom": 12, "band_gap_eV": 0.88, "gap_is_direct": false, "least_direct_gap_eV": 0.96, "density_g_per_cm3": 5.28, "volume_Å3_per_atom": 10.74, "magnetic_order": "antiferromagnetic", "kind_of_order_is_decided_in_this_method": true, "net_moment_μB_per_formula_unit": 0.0, "dimensions_of_bonding": 3, "is_polar": true, "nearest_neighbours_Å": {"Ti–O": 1.92, "V–O": 1.97, "Mo–O": 2.1}, "neighbours": {"Ti": "6 O (3 at 1.92 and 3 at 2.06 Å) [TiO₆ octahedron, angles 81 to 100°]", "V1": "6 O at 2.11 Å [VO₆ octahedron, angles 79 to 96°]", "V2": "6 O (3 at 1.97 and 3 at 2.10 Å) [VO₆ octahedron, angles 82 to 101°]", "Mo": "6 O (3 at 2.10 and 3 at 2.16 Å) [MoO₆ octahedron, angles 80 to 96°]", "O1": "2 V at 1.97 and 2.11 Å, 1 Ti at 2.06 Å and 1 Mo at 2.10 Å", "O2": "1 Ti at 1.92 Å, 2 V at 2.10 and 2.11 Å and 1 Mo at 2.16 Å"}, "shortest_distances_of_other_pairs_Å": {"Ti–V": 2.8, "V–Mo": 2.81, "V–V": 3.76, "Ti–Mo": 3.76}, "lowest_mixture_of_other_formulas": [{"formula": "V2O3", "space_group": "C2/c", "share_of_atoms": 0.5, "formation_energy_eV_per_atom": -2.517, "structure_is_from": "the Materials Project"}, {"formula": "TiO2", "space_group": "I4_1/amd", "share_of_atoms": 0.3, "formation_energy_eV_per_atom": -3.301, "structure_is_from": "the Materials Project"}, {"formula": "Mo2O3", "space_group": "R-3c", "share_of_atoms": 0.167, "formation_energy_eV_per_atom": -1.926, "structure_is_by_analogy": true}, {"formula": "Mo", "share_of_atoms": 0.033}], "energy_above_that_mixture_meV_per_atom": 12}, "notes_on_the_results": {"notes": ["Through its 6 O, Ti shares a face with 1 V, edges with 3 V, and corners with 3 V and 6 Mo. Through its 6 O, V1 shares a face with 1 Ti, edges with 3 Mo, and corners with 3 Ti and 6 V (V–O–V 131 to 134°). Through its 6 O, V2 shares a face with 1 Mo, edges with 3 Ti, and corners with 6 V (V–O–V 131 to 134°) and 3 Mo. Through its 6 O, Mo shares a face with 1 V, edges with 3 V, and corners with 6 Ti and 3 V.", "The TiO₂ in the mixture lies 8 meV per atom below its usual form, which is in space group P4_2/mnm (COD 9001681).", "The lowest calculated mixture of competing phases rests on the fitted energy of Mo, with which that metal's compounds are usually off by 0.1 eV for each of its atoms, and seldom by over 0.3. Alloys and other metal-rich compounds of Mo are left out in r²SCAN+U, and one of them might lower the mixture.", "Occupations of the d shells' natural orbitals, out of 1 for each spin, with U = 2.7 eV on Mo and 1.4 eV on Ti and 1 eV on V: Ti, majority 0.29 × 2, 0.20, 0.16 × 2 and minority 0.28 × 2, 0.19, 0.16 × 2; V1, majority 0.92 × 2, 0.87, 0.18 × 2 and minority 0.15 × 2, 0.07, 0.05 × 2; V2, majority 0.97 × 2, 0.25 × 2, 0.20 and minority 0.21 × 2, 0.11, 0.08 × 2; Mo, majority 0.97 × 2, 0.94, 0.30 × 2 and minority 0.25 × 2, 0.16, 0.13 × 2.", "The electrons with a U may settle in several states, and this is the lowest that a search found in this cell."]}, "run_times": {"relaxation_and_ground_state": ["The learned potential PET-OMat, first guess at the structure, which DFT may not use (10 atoms): 7 s on 4 vCPUs (Intel Xeon).", "Our DFT code, r²SCAN+U single point, 15 runs: from 13 s (10 atoms, 98 k-points, spin-polarised) to 63 s (10 atoms, 196 k-points, spin-polarised, light settings) on 4 vCPUs (AMD EPYC), summing to 6.6 min.", "Our DFT code, r²SCAN+U single point, 17 runs (spin-polarised): from 9 s (20 atoms, 98 k-points, light settings) to 41 s (20 atoms, 100 k-points, light settings) on 16 vCPUs (AMD EPYC), summing to 6.2 min.", "Our DFT code, r²SCAN+U search for the lowest filling of the orbitals, 2 runs (spin-polarised, light settings): 13 s (20 atoms, 16 k-points) and 43 s (10 atoms, 25 k-points) on 4 vCPUs (AMD EPYC).", "Our DFT code, r²SCAN+U relaxation, 4 runs (spin-polarised): from 14 s (10 atoms, 196 k-points, 6 steps) to 32 s (10 atoms, 7×7×7 k-mesh, 7 steps) on 16 vCPUs (AMD EPYC), summing to 80 s.", "Our DFT code, r²SCAN+U single point (10 atoms, 320 k-points, spin-polarised, light settings): 45 s on 4 vCPUs (AMD EPYC).", "Our DFT code, r²SCAN+U single point, 3 runs (20 atoms, 196 k-points, spin-polarised, light settings): 16 to 43 s each on 16 vCPUs (AMD EPYC), summing to 81 s.", "Our DFT code, r²SCAN+U single point with band energies, 2 runs (20 atoms, 242 k-points, spin-polarised): 34 s (bands at 57 k-points) and 40 s (bands at 119 k-points) on 16 vCPUs (AMD EPYC).", "Together these used 3.3 vCPU-hours."]}}